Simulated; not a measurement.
{"formula": "Ba2YNbO6", "space_group": "Fm-3m", "property": "electronic permittivity and Born charges", "method": {"name": "HSE06 perturbation theory, with the ions held, on the structure from r²SCAN", "program": "dft", "known_error": "In our tests of HSE06 on 19 crystals without moments, the electronic permittivity was typically 2% from the measured one, and at worst 35% too low."}, "notes": ["The indices and the reflectance, at normal incidence, hold well below the gap and above the vibrations, and the polarisability is by Clausius and Mossotti's relation.", "Tensors have x along a and y in the plane of a and b, and a Born tensor is that of the atom at its site's listed position, with a row for each direction of the field.", "The remaining notes are on the crystal's structure and ground state.", "In a wide-gap oxide of Ti, V, Nb, Ta, Mo or W, the gap in r²SCAN is typically 0 to 15% below the measured edge of absorption, by our tests."], "caution": "Some of these results are doubtful; see the notes after them.", "structure": {"cell": {"a": 8.46}, "sites": [["Ba", "8c", 0.25, 0.25, 0.25], ["Y", "4a", 0, 0, 0], ["Nb", "4b", 0.5, 0.5, 0.5], ["O", "24e", 0.2641, 0, 0]], "relaxed_in": "r²SCAN", "starting_structure": "a measured one from the Crystallography Open Database"}, "values": {"electronic_permittivity": 4.2, "refractive_index": 2.05, "principal_refractive_indices": [2.048, 2.048, 2.048], "birefringence": 0.0, "reflectance_below_the_gap": 0.118, "electronic_polarisability_Å3_per_formula_unit": 18.6, "electronic_permittivity_tensor": [[4.2, 0, 0], [0, 4.2, 0], [0, 0, 4.2]], "born_charges_e": [{"site": "Ba", "mean": 2.74}, {"site": "Y", "mean": 4.7}, {"site": "Nb", "mean": 6.74}, {"site": "O", "mean": -2.82, "tensor": [[-4.62, 0, 0], [0, -1.92, 0], [0, 0, -1.92]]}]}, "ground_state": {"method": "r²SCAN", "program": "dft", "energy_above_hull_meV_per_atom": 0, "magnetic_order": "none"}, "notes_on_the_results": {"notes": ["The structure's stability wasn't tested in HSE06. In r²SCAN a vibration at Γ is imaginary, at 79i cm⁻¹."]}, "run_times": {"this_property": ["HSE06 single point (10 atoms, 16 k-points): 7 s on 16 vCPUs (AMD EPYC).", "HSE06 DFPT permittivity and Born charges with their ground state (10 atoms, 16 k-points, 32-point k-mesh for the field's response in a reduced basis, 2×2×2 k-mesh for the exact exchange in that response): 4.2 min on 16 vCPUs (AMD EPYC).", "Together these used 70 vCPU-minutes."]}}